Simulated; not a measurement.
{"formula": "CaMo2O2(PO4)2", "space_group": "C2/c", "property": "orbital make-up of the electronic states", "method": {"name": "r²SCAN+U (U = 2.7 eV on Mo), with Löwdin's projections of the states", "program": "our DFT code", "known_error": "In our tests on eleven compounds of Cr to Ni, VASP's U, which acts on other orbitals than our DFT code's, gave the d states 1 to 9 points more of the valence edge, in one made the lowest empty state another band's, and moved the d states' centre up by up to 0.4 eV and the anion's p down by up to 0.6 in the five where those were compared, while another choice of orbitals often changes a share by 10 to 60% of itself."}, "notes": ["Our DFT code projects the states on free atoms' orbitals, made orthogonal by Löwdin's method, and our own script averages over energy, so counts and shares are approximate.", "A shell's centre is the mean energy of the middle 80% of its filled states, over all its element's atoms, and its marks are the means around their 10% and 90% points. Its count includes its share of the bonds, so a formally empty shell has one too.", "What a shell has below the lowest energy that is counted, as in the 2s bands of N, O and F, is left out, so its count can be short.", "Energies are from the valence-band top, and states are counted down to −12 eV. A shell may have gaps between its marks, so its centre is a mean and needn't be a level. Weight in a distant band can pull a mark far out, and the centre too.", "The U lowers the filled states of the shell that it acts on and raises the empty ones, so these figures depend on its size.", "The shares of the highest filled and the lowest empty state are means over any states that are degenerate with them. Those within 0.3 eV can differ, since a flatter band nearby can outweigh that state.", "The rest of the states lies in shells that aren't named, such as most elements' outer s, or in no orbital, as between the atoms. Most metals' empty p shells aren't projected on, so their neighbours' counts and shares take in part of that weight.", "The empty d shell of Ca is projected on for the shares, and not for the counts.", "The d shell of Ca is wide enough to take in part of the neighbours' states, so its weight in the filled states can be too high.", "The remaining notes are on the crystal's structure and ground state.", "The gap in r²SCAN+U may be too narrow, but a U on Mo or W can also open a gap in a crystal that is really a metal.", "r²SCAN+U can choose the wrong magnetic order, or give one to a crystal that really has none.", "With a U, an order of the d orbitals can distort a crystal far more than it really does."], "caution": "The crystal's structure or ground state is in some doubt; see the notes after the results.", "structure": {"cell": {"a": 12.135, "b": 7.459, "c": 9.944, "beta": 126.9}, "sites": [["Ca", "4e", 0, 0.3727, 0.25], ["Mo", "4a", 0, 0, 0], ["Mo", "4c", 0.25, 0.25, 0], ["P", "8f", 0.2051, 0.3744, 0.6583], ["O", "8f", 0.0932, 0.128, 0.9176], ["O", "8f", 0.131, 0.2165, 0.537], ["O", "8f", 0.1376, 0.151, 0.23], ["O", "8f", 0.158, 0.3958, 0.7721], ["O", "8f", 0.1604, 0.4599, 0.0444]], "relaxed_in": "r²SCAN+U (U = 2.7 eV on Mo)", "starting_structure": "a calculated one from the Alexandria database"}, "values": {"filled_shells": {"Mo 4d": {"electrons_per_atom": 3.8, "centre_eV": -4.17, "lower_mark_eV": -7.7, "upper_mark_eV": -0.9}, "P 3p": {"electrons_per_atom": 1.0, "centre_eV": -7.37, "lower_mark_eV": -8.2, "upper_mark_eV": -4.7}, "O 2p": {"electrons_per_atom": 5.0, "centre_eV": -4.88, "lower_mark_eV": -8.2, "upper_mark_eV": -2.7}}, "shares_within_0.3_eV_of_the_valence_band_top_percent": {"Mo 4d": 52, "O 2p": 44, "the rest": 3}, "shares_within_0.3_eV_of_the_conduction_band_bottom_percent": {"Mo 4d": 56, "O 2p": 38, "P 3p": 1, "the rest": 5}, "shares_of_the_highest_filled_state_percent": {"Mo 4d": 49, "O 2p": 48, "P 3p": 1, "the rest": 3}, "shares_of_the_lowest_empty_state_percent": {"Mo 4d": 62, "O 2p": 30, "P 3p": 1, "the rest": 8}}, "ground_state": {"method": "r²SCAN+U", "program": "our DFT code", "energy_above_hull_meV_per_atom": 3, "magnetic_order": "antiferromagnetic", "kind_of_order_is_decided_in_this_method": false}, "notes_on_the_results": {"notes": ["The remaining notes are on the crystal's structure and ground state.", "The crystal's relaxation began in space group Fddd with 30 atoms in the primitive cell, and didn't keep that symmetry.", "The electrons with a U may settle in several states, and this is the lowest that a search found in this cell."]}, "run_times": {"this_property": ["Our DFT code, r²SCAN+U single point with density of states, 2 runs (60 atoms, 36 k-points, 280-point k-mesh for the density of states, spin-polarised): 10 to 12 min each on 16 vCPUs (AMD EPYC).", "Of these, the runs added for the analysis of the shells (methods run: r²SCAN+U) used 3.1 vCPU-hours.", "Of these, the runs added for the analysis of the band edges (methods run: r²SCAN+U) used 2.8 vCPU-hours.", "A calculation may also rest on runs that weren't added for it."]}}